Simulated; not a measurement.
{"formula": "FeOCl", "space_group": "Pmmn", "property": "refractive index and optical absorption", "method": {"name": "r²SCAN+U+rVV10 by independent particles, moved to HSE06's gap, without excitons, local fields, phonons or spin–orbit coupling", "program": "dft", "known_error": "We have no test on magnets, and in our tests on 54 other crystals with direct gaps over 1.2 eV, it missed the refractive index measured below the gap by 3% on average."}, "notes": ["In a magnet one shift for all transitions is crude, and those within an ion's own shell, which colour many such crystals, are missing. Its magnetic order, with its orbitals, has less symmetry than the given structure, and so adds to any difference between polarisations. Domains, or warmth, would average that part out. Local fields would lower the index and the absorption most for light polarised perpendicular to its layers. In our tests on four layered semiconductors, that index less the one within the layers was 0.2 to 0.6 too high, so a large birefringence may be half the real one, and a small one many times too small or of the wrong sign.", "The onsets share the error of HSE06's gap. In our tests on 44 magnetic insulators of 3d metals, HSE06 missed the measured gap, mostly an edge of absorption, by 0.7 eV on average, and was usually too wide.", "The remaining notes are on the crystal's structure and ground state.", "In our tests on oxides, the gap in r²SCAN with a U missed measured ones by 0.5 eV on average, and was about as often too wide as too narrow.", "r²SCAN+U+rVV10 can choose the wrong magnetic order, or give one to a crystal that really has none."], "caution": "Some of these results are doubtful; see the notes after them.", "structure": {"origin_choice": 2, "cell": {"a": 3.297, "b": 3.779, "c": 7.9}, "sites": [["Fe", "2a", 0.25, 0.25, 0.1155], ["O", "2b", 0.25, 0.75, 0.048], ["Cl", "2b", 0.25, 0.75, 0.668]], "relaxed_in": "r²SCAN+U+rVV10 (U = 2.5 eV on Fe)", "starting_structure": "a measured one from the Crystallography Open Database"}, "values": {"refractive_index_at_long_wavelengths": 2.11, "electronic_permittivity": 4.46, "refractive_index_at_589_nm": 2.23, "refractive_index_at_589_nm_by_polarisation": {"along a": 2.3, "along b": 2.24, "along c": 2.15}, "birefringence_at_long_wavelengths": 0.112, "birefringence_at_589_nm": 0.143, "abbe_number": 11, "onset_of_direct_absorption_at_1_per_μm_eV": 3.28, "onset_above_band_gap_eV": 0.35, "onset_of_direct_absorption_at_10_per_μm_eV": 3.46, "direct_absorption_at_589_nm_per_μm": 0, "efficiency_of_an_ideal_solar_cell_0.5_μm_thick_by_direct_absorption_percent": 3.1}, "ground_state": {"method": "r²SCAN+U+rVV10", "program": "dft", "energy_above_hull_meV_per_atom": 1, "magnetic_order": "antiferromagnetic"}, "notes_on_the_results": {"notes": ["Every transition is moved up by 0.78 eV, which makes the least direct gap 2.94 eV, as in HSE06. That is also its band gap, to within 0.02 eV.", "The transition across r²SCAN+U+rVV10's least direct gap is weak: its Kane energy 2|p|²/m is 0.04 eV, as a mean over polarisations (0.12 along a, 0.00 along b and 0.00 along c). The first transition at that point whose mean Kane energy is 1 eV or more lies 1.40 eV higher.", "Direct absorption that is under 1 per μm, but can still matter in a thick piece, begins at the least direct gap of 2.94 eV.", "Some polarisation reaches 1 per μm at 3.08 eV, and at 3.36 eV all of them do, a spread of 0.28 eV. By axis, it is first reached at 3.08 eV along a, 3.20 eV along b and 3.35 eV along c. In between, the strongest absorption falls back to 1.2 per μm, at 3.16 eV.", "Up to 10 eV, the mean ε₂, smoothed, has peaks of 5.0 at 4.3 eV and 5.4 at 5.0 eV.", "Sunlight (AM1.5G) offers 2.3 mA/cm² above the band gap of 2.93 eV, of which a film 500 nm thick on a mirror, with no reflection at its front, absorbs 1.3. With only the radiative loss of a perfect absorber with that gap, a film's efficiency would be 3.1%.", "The order of its spins splits polarisations that the given structure makes alike, so the spread of the onsets is unsure, and the birefringence may owe something to that order.", "The remaining notes are on the crystal's structure and ground state.", "In its magnetic order, a distortion strains the crystal by up to 0.3%, which is averaged out in the structure that is given."]}, "run_times": {"this_property": ["HSE06 single point with band energies (12 atoms, 32 k-points, bands at 3 k-points, spin-polarised): 31 s on 16 vCPUs (AMD EPYC).", "r²SCAN+U+rVV10 single point with independent-particle optics, 2 runs (12 atoms, 192 k-points, spin-polarised): 24 s (1 k-point for the optics, 39 empty bands) and 10 min (61 empty bands) on 16 vCPUs (AMD EPYC).", "Together these used 3.0 vCPU-hours."]}}